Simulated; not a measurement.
{"fragment": "CH3", "formula": "CH3", "covered_by": "N*, 12 in the cell, or 8.2 a nm²", "face": "θ-CuAl₂(001)", "about": "Part of a network of reactions for the thermal atomic layer deposition of CuAl2 on itself. The slab was cut from the crystal at rev-vdW-DF2's lattice (a = 6.044, c = 4.870 Å), and is 7.1 Å thick, with its lowest 55% of atoms held and Al outermost. In rev-vdW-DF2 it had the lowest surface energy of 29 endings of 9 low-index faces that aren't polar, each in its smallest cell, at chemical potentials midway between those of the film's equilibria with its two neighbouring solids. In rev-vdW-DF2's tests of this slab with Cl, CO and an adatom, a finer k-mesh than the energies' moved an energy of adsorption by up to 0.07 eV (5.8%), a wider cell (where the site was the same) by 0.02 eV (1.8%), and more held layers by 0.10 eV (8.0%), where the percentages are of those energies' mean size. The film is taken to be this form of the crystal, though it may grow in another, or be amorphous.", "method": "Plane-wave PAW DFT in our DFT code. rev-vdW-DF2 made the structures and vibrations, from starts that learned potentials proposed, and r²SCAN+rVV10, optB88-vdW and RPBE are single points on those structures. optB88-vdW is close kin to rev-vdW-DF2, so their agreement shows little. RPBE has no dispersion, so it binds large fragments too weakly, to the slab and to each other. A star marks what is adsorbed. Energies are electronic, with no zero-point energy unless they say so. PET-MAD ran with D3 dispersion. The slab is Al64Cu24, with its lowest 48 atoms held, in a cell of 1.46 nm² by 22.5 Å, with a dipole correction. Its k-mesh is 3×3 for structures and 3×3 for energies, which are extrapolated from a Gaussian smearing of 0.2 eV. Each energy had a search for lower electronic states. rev-vdW-DF2's also tested for a magnet, and the other methods have spin only where it found one. In a bond or a structure the slab's atoms are marked (s) and the layer's (l), and z is from the slab's highest atom under the layer alone. Atoms count as bonded within 1.22 times the sum of their covalent radii plus 0.1 Å, and hollows of different stacking aren't told apart. Wavenumbers are with the slab held still, so by the reduced mass the stretch of a bond to one of its atoms is too low, by up to about half where that atom is much the lighter. The layer is held still too, so the stretch of a heavy atom's bond to one of its light atoms can be several times too low. The layer's copies are spectators, and whatever the equation names is added to them. Every structure has that same count, which stay whole on the slab but are arranged anew, and its energy is taken against the layer alone, as its own search arranged it, which needn't be the lowest way. What is added can squeeze the spectators into the rest of a small cell, which can cost more than on a wide face at this coverage. Only a metal atom that is added, bare or in a complex, may bond to spectators, and not if one of its ligands is their like. Any other bond to one counts as another species, and so as another step. Whether such a layer would form, or last at a process's temperature, isn't tested here.", "the_layer_alone_in_rev-vdW-DF2": {"copies_by_their_bonds": {"N to 3 Al": 8, "N to 3 Al and 1 Cu": 4}, "it_rebuilds_the_face": "It moves atoms of the slab by up to about 1.5 Å."}, "known_errors": ["Against 9 binding energies of H, O and small molecules on Ru, Rh and Ir, derived from measurements, the mean absolute error was 0.33 eV (29% of the mean size) in rev-vdW-DF2, 0.49 (43%) in r²SCAN+rVV10, 0.33 (29%) in optB88-vdW and 0.29 (25%) in RPBE. In rev-vdW-DF2, all of them were too strong. RPBE's error is mostly that of NH₃ and two alkanes, which it binds too weakly or not at all. In rev-vdW-DF2, 7 differences between them of over 0.2 eV (0.61 on average) were 25% off, and 100% had the right sign. So rev-vdW-DF2 missed our pass mark (0.2 eV and 25%, with differences under 50% off and 85% right in sign). Trends between faces are barely tested. No measured case had a halogen, a precursor or a large ligand, or was on Mo or a compound.", "That check is of clean faces. Among spectators only two values were checked, water's binding among O on Ru and CO's barrier to burning among O on Rh (with 0.44 of a layer, against the measured 0.5), and the mean absolute error was 0.18 eV (20% of the mean size) in rev-vdW-DF2, 0.33 (37%) in r²SCAN+rVV10, 0.18 (21%) in optB88-vdW and 0.27 (30%) in RPBE. These are too few for a pass.", "A lower arrangement may exist. A fragment that is no step's reactant has seldom had such a start.", "Of 161 random states and tops on covered faces, a search twice as long from another seed found one lower by over 0.1 eV for 29 (18%), by 1.12 eV at most, and only a higher one for 25. It found one for 1 of the 2 that had none.", "In 14 random cases with no spin in the narrower cells, VASP's r²SCAN+rVV10 gave the saddles' heights over their two ends within 0.008 eV of this program's on average (1.0% of their mean size), and 0.04 eV at worst."], "search": "The learned potential PET-MAD relaxed 56 starts, and then 32 changes to the lowest. Some were set aside, as one of the slab's atoms left its site (3 starts); two spectators came within bonding distance (1 start); it bonded to a spectator (1 start). Another learned potential relaxed the lowest again. DFT relaxed 5 of the proposed structures.", "reaction": "CH3(g) → CH3*", "its_energy_eV": {"covered": {"rev-vdW-DF2": -2.34, "r²SCAN+rVV10": -2.29, "optB88-vdW": -2.36, "RPBE": -1.86, "range": "0.50 eV, 23% of their mean size (0.07 eV without RPBE)", "signs": "agree"}, "clean": {"rev-vdW-DF2": -2.27, "r²SCAN+rVV10": -2.11, "optB88-vdW": -2.3, "RPBE": -1.95}}, "rise_from_the_clean_face_eV": {"rev-vdW-DF2": -0.06, "r²SCAN+rVV10": -0.19, "optB88-vdW": -0.07, "RPBE": 0.09, "range": "0.28 eV, 273% of their mean size (0.13 eV without RPBE)", "signs": "differ, but only by RPBE's"}, "in_rev-vdW-DF2": {"bonded": "C to 2 Al", "bonded_on_the_clean_face": "C to 1 Al", "bonds_to_the_slab_Å": {"C1–Al(s)": [2.1, 2.28]}, "own_bonds_Å": {"C1–H2": 1.11, "C1–H3": 1.11, "C1–H4": 1.1}, "bader_charge_e": -0.82, "bader_charges_e": {"C1": -0.87, "H2": -0.0, "H3": 0.03, "H4": 0.02}, "work_function_eV": {"the_layer_alone": 4.26, "with_it": 4.13}, "wavenumbers_cm-1": "129 160 253 388 577 655 1231 1359 1403 2884 2934 3002", "to_the_nearest_spectators_Å": ["H2–N(l) 2.80", "C1–N(l) 3.14", "C1–N(l) 3.16"], "structure_Å": "C1 0.00 0.00 1.47; H2 0.09 1.02 1.89; H3 0.64 -0.59 2.16; H4 -1.05 -0.28 1.63; Al(s) 0.46 -1.21 -0.18; Al(s) 0.47 1.60 -0.08; N(l) -0.69 3.05 0.14; N(l) 2.31 1.67 0.16; N(l) -0.60 -2.72 -0.02"}, "notes_on_the_results": {"doubts": ["CH3*, with the layer, moves an atom of the slab by about 1.47 Å, so it doesn't simply lie on the face as that was cut."]}, "run_times": ["a search for a fragment's layers with the learned potential PET-MAD (112 atoms): 2,345 s on 16 vCPUs (AMD EPYC).", "anneals by molecular dynamics, and relaxations with a learned potential, and not DFT (100 atoms): 89 s on one shared H100.", "relaxations with a learned potential, and not DFT, 2 runs (100 to 104 atoms): 1 to 2 s each on one shared H100.", "rev-vdW-DF2 relaxation of a slab in our DFT code, 10 runs (100 to 104 atoms): 64 to 933 s each on 16 vCPUs (AMD EPYC, Intel Xeon).", "rev-vdW-DF2 single point on a slab in our DFT code, with a search for lower electronic states, 3 runs (100 to 104 atoms): 33 to 786 s each on 16 vCPUs (AMD EPYC, Intel Xeon).", "a search for a fragment's poses with the learned potential PET-MAD (92 atoms): 115 s on 16 vCPUs (AMD EPYC).", "a search for a fragment's poses among spectators with the learned potential PET-MAD (104 atoms): 298 s on 16 vCPUs (Intel Xeon).", "r²SCAN+rVV10 single point on a slab in our DFT code, with a search for lower electronic states, 2 runs (100 to 104 atoms): 102 to 481 s each on 16 vCPUs (AMD EPYC, Intel Xeon).", "optB88-vdW single point on a slab in our DFT code, with a search for lower electronic states, 2 runs (100 to 104 atoms): 43 to 76 s each on 16 vCPUs (AMD EPYC).", "RPBE single point on a slab in our DFT code, with a search for lower electronic states, 2 runs (100 to 104 atoms): 30 to 73 s each on 16 vCPUs (AMD EPYC, Intel Xeon).", "rev-vdW-DF2 force constants of an adsorbate by finite differences in our DFT code (104 atoms): 655 s on 16 vCPUs (AMD EPYC)."]}